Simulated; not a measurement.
{"formula": "MgTi2O2(PO4)2", "space_group": "P2_1/c", "property": "point defect", "of": {"defect": "V on Mg's site"}, "method": {"name": "r²SCAN supercell at one k-point, searched from several starting structures in PBEsol, relaxed in VASP, given its energies by single points in our DFT code, corrected for its size, and set against HSE06's band edges", "program": "VASP 6.6.1 for the supercells' structures, with our DFT code for their energies, our DFT code for the band edges and the permittivity, and pydefect 0.10.1 for the correction", "known_error": "Twenty-nine levels of Ti to Cu, nearly all in tetrahedral semiconductors, were 0.2 eV from measured ones on average, but both in gaps of over 3.5 eV were 0.8 too high; formation energies were 0.5 eV off for Schottky and Frenkel pairs, nearly all in halides, and a like calculation of neutral oxygen vacancies was 0.8 eV off. All those tests but the oxygen vacancies' had VASP's energies for the supercells, and not our DFT code's. The cells weren't relaxed again in our DFT code, which would usually change the energies only slightly. A capture's relaxation and emission peak are more sensitive to that."}, "notes": ["Charges from +3 to −1 were calculated, in a supercell of 90 atoms whose images lie 10.4 Å apart. There, at one mean-value k-point, away from Γ, VASP relaxed 26 defect structures with PBEsol, and then, with r²SCAN, the best at each charge that the defect held. A relaxation stops, often at its first step in the second functional, once it is predicted to gain under 4 meV more in the first or 8 meV in the second, and that gain is counted. One that runs out of steps may have up to 50 meV left. The size correction (after Kumagai and Oba) uses a static permittivity of 8.9 to 14.2 by axis.", "The remaining notes are on the crystal's structure and ground state.", "In a wide-gap oxide of Ti, V, Nb, Ta, Mo or W, the gap in r²SCAN is typically 0 to 15% below the measured edge of absorption, by our tests."], "caution": "Some of these results are doubtful; see the notes after them.", "structure": {"cell": {"a": 7.36, "b": 7.404, "c": 7.323, "beta": 119.47}, "sites": [["Mg", "2a", 0, 0, 0], ["Ti", "4e", 0.2665, 0.2225, 0.793], ["P", "4e", 0.2444, 0.6216, 0.9947], ["O", "4e", 0.0593, 0.7481, 0.4134], ["O", "4e", 0.2139, 0.0034, 0.3136], ["O", "4e", 0.2313, 0.1607, 1.0015], ["O", "4e", 0.2592, 0.5083, 0.1768], ["O", "4e", 0.443, 0.7336, 0.0716]], "relaxed_in": "r²SCAN", "starting_structure": "a calculated one from the Materials Project"}, "values": {"host_band_gap_eV": 5.07, "stable_charges": [3, 2, 1, 0], "further_charges_may_be_stable": true, "transition_levels": [{"charges": "+3/+2", "above_valence_band_eV": 1.12, "below_conduction_band_eV": 3.94}, {"charges": "+2/+1", "above_valence_band_eV": 2.36, "below_conduction_band_eV": 2.7}, {"charges": "+1/0", "above_valence_band_eV": 3.6, "below_conduction_band_eV": 1.47}], "formation_energy_with_fermi_level_at_valence_band_top_eV": {"+3": -7.07, "+2": -5.94, "+1": -3.58, "0": 0.02}, "formation_energy_with_fermi_level_in_mid_gap_eV": -1.05, "growth_for_these_energies": {"favours_the_defect": "most", "chemical_potentials_from_elements_at_0_K_eV": {"V": -2.42, "Mg": -4.03}, "in_equilibrium_with": ["solid Ti₂VO₂(PO₄)₂ (structure by analogy)"]}, "unpaired_electrons": {"+3": 0, "+2": 1, "+1": 2, "0": 3}, "capture_of_a_carrier": {"charge_before": 2, "captures": "electron", "zero_phonon_line_eV": 2.71, "relaxation_energy_eV": 0.97, "mean_phonon_energy_meV": 77, "huang_rhys_factor": 12.7, "classical_barrier_to_nonradiative_capture_eV": 0.77, "emission_peak_if_radiative_eV": 1.73, "emission_width_at_300_K_eV": 0.68}}, "ground_state": {"method": "r²SCAN", "program": "our DFT code", "energy_above_hull_meV_per_atom": 0, "magnetic_order": "none"}, "notes_on_the_results": {"notes": ["Aligned by the mean electrostatic potential, HSE06's valence-band top lies 0.77 eV below r²SCAN's, and its conduction-band bottom 0.62 eV above r²SCAN's, whose gap is 3.67 eV with the supercell's settings. Unless it is said below, a deep level stays put while those edges move, so its depth changes by that edge's shift.", "The formation energies and levels are from single points in our DFT code with r²SCAN, at the same k-point, on the structures that VASP relaxed: the perfect cell's and the defect's at charges of +3, +2, +1, 0 and −1. The elements' energies are our DFT code's too, as the chemical potentials are. The structures, the spins, the orbitals that decide which states count and the relaxation that follows a capture are VASP's. So are r²SCAN's own gap and band edges above, and the energy by which the perfect crystal traps a carrier, which therefore compares only roughly with the energies here.", "At a charge of +3, it has 6 O at 1.78 to 1.99 Å, where Mg had 6 O at 2.06 Å. At a charge of +2, with one unpaired electron and 86% of the atoms' spin on one V, it has 6 O at 1.82 to 2.03 Å, where Mg had 6 O at 2.06 Å. At a charge of +1, with two unpaired electrons and 92% of the atoms' spin on one V, it has 6 O at 1.96 to 2.05 Å, where Mg had 6 O at 2.06 Å. At a charge of 0, with three unpaired electrons and 81% of the atoms' spin on one V, it has 6 O at 2.01 to 2.08 Å, where Mg had 6 O at 2.06 Å.", "At a charge of +2 the defect can capture an electron from the conduction-band bottom, which frees 2.71 eV. The atoms then move, by 1.7 amu^½ Å in mass-weighted distance, and give 0.97 eV to phonons, so the emission peaks at 1.73 eV. Of that relaxation, 0.26 eV is the correction for the cell's size, mostly for the ions' polarisation beyond it. The motion and its forces are only those within the cell. By the forces that set off that motion, the phonons' mean energy is 77 meV, and so the Huang–Rhys factor is 13. That makes the band 0.64 eV wide at half its height in the cold, and 0.68 eV at 300 K. The two states' parabolas cross 0.77 eV up, which is the classical barrier to capture without light. Any error in HSE06's gap passes into these energies. Stiff modes rule the phonons' mean energy, so the Huang–Rhys factor is a lower bound. This isn't the light of a transition within V's own d or f shells, which wasn't calculated. The electron is taken from its band's edge, though by this method it first traps itself in this crystal, by 0.78 eV, which would lower the zero-phonon line by as much. In our tests in GaN, this method's emission peaks were 0.15 to 0.9 eV too low.", "Where V has a partly filled d or f shell, its levels are less sure, since r²SCAN misplaces such a shell. At a charge of −1 a state with four unpaired electrons lay lowest in PBEsol, but had some of its charge in a band. So the one that was kept, with no unpaired electrons, may be an excited state, and that charge more stable than it seems.", "With the Fermi level at the valence-band top, the formation energy is 6.14 eV at a charge of −1. By these runs that charge is never stable, and in a larger cell the defect may not keep it.", "O₂ is taken as no richer than at 1000 K and 1 bar, and all else is at 0 K. With the Fermi level less than 3.58 eV above the valence-band top its energy is below zero, so it would form until it had pushed the Fermi level back.", "By this method, the last hole at a charge of +3 is bound hardly more deeply, if at all, than one that traps itself in the perfect crystal, which gains 0.94 eV with its self-interaction avoided. So it may belong or pass to the host, and that charge may not be stable. Only the nearest neighbours are listed, so longer bonds may be left out. In such a compound of Ti, HSE06's gap may be too wide as well as too narrow, and the levels' depths err with it. The edges' error also passes into the formation energies of charged states, and of those with a shallow or localised carrier."]}, "run_times": {"this_property": ["Our DFT code, r²SCAN single point, 7 runs: from 15 s (30 atoms, 36 k-points) to 3.2 min (90 atoms, 1 k-point, spin-polarised, charged cell) on 4 vCPUs, summing to 7.5 min.", "Our DFT code, HSE06 single point with band energies (30 atoms, 20 k-points, bands at 3 k-points): 1.8 min on 16 vCPUs (AMD EPYC).", "Our DFT code, r²SCAN single point with band energies (30 atoms, 64 k-points, bands at 4 k-points): 7 s on 16 vCPUs (AMD EPYC).", "Our DFT code, r²SCAN DFPT Γ-point phonons, permittivity and Born charges with their ground state (30 atoms, 36 k-points, further k-points of its own for the field's response): 82 s on 16 vCPUs (AMD EPYC).", "pydefect, finite-size charge corrections, 29 runs: 2 to 3 s each on 4 vCPUs (AMD EPYC), summing to 61 s.", "Its runs, timed or not, include those on the perfect crystal, and any on an element, but not those behind its hull of competing phases."]}}